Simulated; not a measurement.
{"formula": "AlP", "space_group": "F-43m", "property": "the elastic constants, and the bulk, shear and Young's moduli, in HSE06", "method": {"name": "small strains in HSE06, starting from the crystal as relaxed in HSE06", "program": "dft", "run_in": "HSE06", "as_run": ["The DFT code strained the relaxed crystal in HSE06. Its stresses are corrected for a coarse k-mesh by runs of r²SCAN."], "in_general": "The crystal is relaxed in HSE06, with D3 dispersion if its ground state is in HSE06+D3 or has layers, chains or molecules, and strained slightly along each independent direction, in its magnetic order. Each cell's atoms are relaxed on a coarse k-mesh, and r²SCAN's change of stress on a fine one corrects for that, except in magnetic, correlated or nearly gapless insulators. The moduli are Hill's means at 0 K. The DFT code relaxes the crystal and each strained cell's atoms, and gives the stresses. Our own scripts combine them and fit the constants."}, "notes": ["The DFT code strained the relaxed crystal in HSE06. Its stresses are corrected for a coarse k-mesh by runs of r²SCAN."], "values": {"bulk_modulus_in_HSE06_in_GPa": 90, "shear_modulus_in_HSE06_in_GPa": 51, "Young's_modulus_in_HSE06_in_GPa": 129}, "structure": {"cell": {"a": 5.479}, "sites": [["Al", "4a", 0, 0, 0], ["P", "4c", 0.25, 0.25, 0.25]], "relaxed_in": "HSE06", "starting_structure": "a measured one from the Crystallography Open Database"}, "notes_on_the_results": {"notes": ["Elastic constants in GPa (atoms relaxed under strains of about 1%): C₁₁ = 137, C₁₂ = 66.7, C₄₄ = 65.8.", "A polycrystal, by Hill's mean: bulk modulus 90.0 GPa, shear modulus 51.1 GPa, Young's modulus 129 GPa, Poisson's ratio 0.26.", "Held at the hybrid's lattice and not its own, and with its atoms relaxed, r²SCAN gives a bulk modulus of 90.3 GPa and a shear modulus of 51.6 GPa."]}, "run_times": {"this_calculation": ["r²SCAN relaxation in a fixed cell for the elastic constants, 3 runs (2 atoms, 432 k-points): from 3 s (1 step) to 5 s (3 steps) on 4 vCPUs (Intel Xeon), summing to 13 s.", "HSE06 relaxation in a fixed cell for the elastic constants, 2 runs (2 atoms, 5×5×5 k-mesh, 1 step): 3 s each on 16 vCPUs (Intel Xeon).", "r²SCAN single point for the elastic constants, 4 runs (2 atoms): from 1 s (5×5×5 k-mesh) to 4 s (432 k-points) on 4 vCPUs (Intel Xeon), summing to 7 s.", "Together these used 2.9 vCPU-minutes."]}}